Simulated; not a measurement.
{"formula": "GdTaO4", "space_group": "C2/c", "property": "electric field gradients and quadrupole couplings", "method": {"name": "r²SCAN", "program": "dft", "known_error": "In our tests on 74 crystals, none a known magnet or with a U, 83 quadrupole couplings lay typically 10% from the measured ones, but small ones can be far off, and in four salts with nearly degenerate d orbitals Fe's Mössbauer splittings were mostly 1.6 to 3 times too large."}, "notes": ["The gradients are for atoms at rest. Vzz is the tensor's principal value of largest size. A coupling is the size of eQVzz/h, for the isotope's tabulated quadrupole moment Q (Stone, IAEA, INDC(NDS)-0833, 2021). A site's number counts its element's sites in the structure's order.", "Spin–orbit coupling is left out, which can move the gradients at and beside Gd and Ta. In our tests it moved some heavy elements' by next to nothing, and Bi's in Bi₂Se₃ by over half.", "The gradient at Gd is less sure than the known error says: in our tests on three metals, Gd's was 0.4 to 1.6 times the measured one.", "The gradients are those of the magnetic state, whose order, uneven filling of the orbitals or slight distortion can give a site a gradient or an asymmetry that the structure's symmetry forbids. Where it makes a site's atoms differ, the largest is given. An NQR line leaves out the hyperfine field of that order, which would split it.", "The remaining notes are on the crystal's structure and ground state.", "In a wide-gap oxide of Ti, V, Nb, Ta, Mo or W, the gap in r²SCAN is typically 0 to 15% below the measured edge of absorption, by our tests.", "r²SCAN can choose the wrong magnetic order, or give one to a crystal that really has none."], "caution": "Some of these results are doubtful; see the notes after them.", "values": {"sites": {"Gd": {"Vzz_1e21_V_per_m2": -7.81, "asymmetry": 0.97, "isotope": "155Gd", "quadrupole_coupling_size_MHz": 240, "highest_NQR_line_MHz": 137}, "Ta": {"Vzz_1e21_V_per_m2": -25.8, "asymmetry": 0.15, "isotope": "181Ta", "quadrupole_coupling_size_MHz": 1978, "highest_NQR_line_MHz": 423}, "O1": {"Vzz_1e21_V_per_m2": -1.38, "asymmetry": 0.78, "Vzz_axis": "at 71° to its shortest bond (to Ta)", "isotope": "17O", "quadrupole_coupling_size_MHz": 0.853, "highest_NQR_line_MHz": 0.234}, "O2": {"Vzz_1e21_V_per_m2": -2.35, "asymmetry": 0.17, "Vzz_axis": "at 90° to its shortest bond (to Ta)", "isotope": "17O", "quadrupole_coupling_size_MHz": 1.46, "highest_NQR_line_MHz": 0.434}}}, "structure": {"cell": {"a": 7.052, "b": 11.092, "c": 5.087, "beta": 130.34}, "sites": [["Gd", "4e", 0, 0.1317, 0.25], ["Ta", "4e", 0, 0.6006, 0.25], ["O", "8f", 0.1547, 0.2917, 0.6607], ["O", "8f", 0.2394, 0.4685, 0.2075]], "relaxed_in": "r²SCAN", "starting_structure": "a calculated one from the Materials Project"}, "ground_state": {"method": "r²SCAN", "program": "dft", "energy_above_hull_meV_per_atom": 0, "magnetic_order": "antiferromagnetic"}, "notes_on_the_results": {"notes": ["By Löwdin's projections, O1's p orbital along the axis of Vzz holds 1.67 electrons, and the two across it 1.62 each on average; O2's p orbital along the axis of Vzz holds 1.70 electrons, and the two across it 1.65 each on average. These counts move charge from anions to cations, so they compare only between sites with like neighbours, and to about 0.03 electron. So small an imbalance says little about the gradient.", "Where the asymmetry is near 1, Vzz's sign and axis say little."]}, "run_times": {"this_property": ["r²SCAN single point with electric field gradients (12 atoms, 288 k-points, spin-polarised): 17 s on 16 vCPUs (AMD EPYC).", "r²SCAN single point (12 atoms, 288 k-points, spin-polarised): 34 s on 16 vCPUs (AMD EPYC).", "Together these used 14 vCPU-minutes."]}}